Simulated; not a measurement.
{"formula": "LaSb3Te6", "space_group": "P2_1/m", "property": "Mössbauer parameters", "of": {"nucleus": "121Sb"}, "method": {"name": "r²SCAN+rVV10", "program": "dft", "known_error": "In our tests its isomer shifts missed 16 measured ones by 0.5 mm/s on average, and its quadrupole couplings missed 83 measured ones of various elements, three of them Sb's, by 10% in the median."}, "notes": ["The parameters are for atoms at rest. Velocities are for the γ ray of 37.13 keV. The coupling is eQVzz, for the ground level's tabulated quadrupole moment Q of −543 mb (Stone, IAEA, INDC(NDS)-0833, 2021). A site's number counts its element's sites in the structure's order.", "The isomer shift is against InSb, from the density at the nucleus by a straight line that is fitted to the measured shifts of 16 sites. In our tests that line put InSb itself at +0.47 mm/s, and not at zero. How well it ranks similar crystals hasn't been tested.", "Spin–orbit coupling is left out, which can move the gradients at and beside Sb and Te. In our tests it moved some heavy elements' by next to nothing, and Bi's in Bi₂Se₃ by over half.", "The remaining notes are on the crystal's structure and ground state.", "Without spin–orbit coupling, a narrow gap in r²SCAN+rVV10 of a compound of Sb, Te, Hg or Tl can be too wide as well as too narrow.", "With spin–orbit coupling a gap in r²SCAN+rVV10 is usually too narrow, so it needn't be nearer the real one than the gap without."], "caution": "The crystal's structure or ground state is in some doubt; see the notes after the results.", "values": {"sites": {"Sb1": {"isomer_shift_mm_per_s": -6.37, "quadrupole_coupling_mm_per_s": 1.11, "Vzz_1e21_V_per_m2": -2.54, "asymmetry": 0.06, "Vzz_axis": "at 73° to its shortest bond (to Te)"}, "Sb2": {"isomer_shift_mm_per_s": -5.69, "quadrupole_coupling_mm_per_s": 2.13, "Vzz_1e21_V_per_m2": -4.85, "asymmetry": 0.22, "Vzz_axis": "at 53° to its shortest bond (to Te)"}, "Sb3": {"isomer_shift_mm_per_s": -5.74, "quadrupole_coupling_mm_per_s": 4.91, "Vzz_1e21_V_per_m2": -11.2, "asymmetry": 0.21, "Vzz_axis": "along a"}}, "mean_isomer_shift_mm_per_s": -5.94}, "structure": {"cell": {"a": 13.04, "b": 4.298, "c": 13.028, "beta": 109.71}, "sites": [["La", "2e", 0.1941, 0.25, 0.0425], ["Sb", "2e", 0.3466, 0.25, 0.4537], ["Sb", "2e", 0.6073, 0.25, 0.1432], ["Sb", "2e", 0.9508, 0.25, 0.6917], ["Te", "2e", 0.1286, 0.25, 0.476], ["Te", "2e", 0.2346, 0.25, 0.798], ["Te", "2e", 0.5659, 0.25, 0.3867], ["Te", "2e", 0.6013, 0.25, 0.9208], ["Te", "2e", 0.756, 0.25, 0.7456], ["Te", "2e", 0.9743, 0.25, 0.1141]], "relaxed_in": "r²SCAN+rVV10", "starting_structure": "a guess, made by putting other elements into a known structure and scaling its cell"}, "ground_state": {"method": "r²SCAN+rVV10", "program": "dft", "energy_above_hull_meV_per_atom": 33, "magnetic_order": "none"}, "notes_on_the_results": {"notes": ["By Löwdin's projections, Sb1's valence shell holds 1.93 s and 2.70 p electrons, of which the p orbital along the axis of Vzz holds 0.92 electrons, and the two across it 0.89 each on average; Sb2's valence shell holds 1.90 s and 2.73 p electrons, of which the p orbital along the axis of Vzz holds 0.95 electrons, and the two across it 0.89 each on average; Sb3's valence shell holds 1.91 s and 2.73 p electrons, of which the p orbital along the axis of Vzz holds 0.96 electrons, and the two across it 0.88 each on average. These counts move charge from anions to cations, so they compare only between sites with like neighbours, and to about 0.03 electron. In our tests an imbalance of under 0.2 electron followed the gradient poorly. In a few test crystals an s electron was worth about −19 mm/s of shift, and a p electron +1.", "The remaining notes are on the crystal's structure and ground state.", "The ground state's band edges weren't searched for again with spin–orbit coupling, so its gap with that may be too wide."]}, "run_times": {"this_property": ["r²SCAN+rVV10 single point with electric field gradients (20 atoms, 56 k-points): 16 s on 16 vCPUs (AMD EPYC).", "r²SCAN+rVV10 single point (20 atoms, 56 k-points): 33 s on 16 vCPUs (AMD EPYC).", "Together these used 13 vCPU-minutes."]}}